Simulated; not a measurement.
{"formula": "MnVF4", "space_group": "P2_1/c", "property": "magnetic ground state among collinear orders", "method": {"name": "r²SCAN+U (U = 1.7 eV on Mn and 1 eV on V)", "program": "dft", "known_error": "On oxides and halides with a U in our tests, it told rightly whether a magnet has a net moment or is an antiferromagnet in 158 of 184, missed measured ordered moments by 0.3 μB on average, and gave an order to 10 of 11 that really have none. Its competing phases and elements may have used one too. Put on one zero, their energies agreed within 0.13 meV per atom in nine of ten, but about one magnetic run in fifty ended in another state."}, "notes": ["The moments are spins alone, and a site's is that within a sphere whose radius is about 0.4 of its atom's shortest bond.", "In our tests on five chlorides and bromides, the gap in r²SCAN with a U was up to 1.5 eV too narrow. We have tested no fluoride, whose gap may be several eV too narrow."], "caution": "Some of these results are doubtful; see the notes after them.", "structure": {"cell": {"a": 5.859, "b": 4.841, "c": 5.847, "beta": 111.51}, "sites": [["Mn", "2a", 0, 0, 0], ["V", "2d", 0.5, 0, 0.5], ["F", "4e", 0.1548, 0.1887, 0.3526], ["F", "4e", 0.35, 0.6981, 0.6577]], "relaxed_in": "r²SCAN+U (U = 1.7 eV on Mn and 1 eV on V)", "starting_structure": "a calculated one from the Alexandria database"}, "values": {"magnetic_order": "antiferromagnetic", "kind_of_order_is_decided_in_this_method": true, "net_moment_μB_per_formula_unit": 0.0, "site_moments_μB": {"Mn": [4.25, -4.25], "V": [2.28, -2.28]}, "list_of_orders": [{"order": "the ground state's order (spins opposed in none of the Mn–V pairs at 3.29 Å, all of the Mn–Mn pairs at 3.80 Å, all of the V–V pairs at 3.80 Å and none of the Mn–Mn pairs at 5.85 Å)", "energy_meV_per_magnetic_atom": -8.7}, {"order": "spins opposed in half of the Mn–V pairs at 3.29 Å, all of the Mn–Mn pairs at 3.80 Å, none of the V–V pairs at 3.80 Å and half of the Mn–Mn pairs at 5.85 Å", "energy_meV_per_magnetic_atom": -6.4}, {"order": "spins opposed in half of the Mn–V pairs at 3.29 Å, all of the Mn–Mn pairs at 3.80 Å, none of the V–V pairs at 3.80 Å and none of the Mn–Mn pairs at 5.85 Å", "energy_meV_per_magnetic_atom": -6.4}, {"order": "Mn opposed to V (spins opposed in all of the Mn–V pairs at 3.29 Å, none of the Mn–Mn pairs at 3.80 Å, none of the V–V pairs at 3.80 Å and none of the Mn–Mn pairs at 5.85 Å)", "energy_meV_per_magnetic_atom": -3.7}, {"order": "parallel spins", "energy_meV_per_magnetic_atom": 0}]}, "ground_state": {"method": "r²SCAN+U", "program": "dft", "energy_above_hull_meV_per_atom": 2}, "notes_on_the_results": {"notes": ["By their coarse meshes of k-points, the list's energies can be several meV off.", "Spins are parallel out to 3.29 Å, and opposed in all of the Mn–Mn pairs at 3.80 Å and in all of the V–V pairs at 3.80 Å. The spins form alternating (010) layers, 2.4 Å apart.", "This is the lowest state found from 21 collinear starts. The list's distances and energies, per Mn or V atom, are from rougher runs with fewer k-points, on the structure relaxed from parallel spins. With the full k-points, and relaxed only where that promised a gain, this state lies 8.7 meV per Mn or V atom below parallel spins. Relaxing this order promised next to no gain, so its structure is the one to which the parallel start relaxed. In rougher runs, whose k-points may differ, another magnetic order has nearly the lowest one's energy, and a gap in r²SCAN+U that is about 0.3 eV narrower. The list leaves out further states, from −6.3 up."]}}